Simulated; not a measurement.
{"formula": "Y2Zn5Si", "space_group": "Cmcm", "property": "relaxed structure and formation energy", "method": {"name": "r²SCAN", "program": "dft", "known_error": "On alloys and other crystals with few anions or none in our tests, it missed measured formation enthalpies by 0.05 eV per atom and volumes by 1.5% on average. Its competing phases and elements may have used any of our builds. Put on one zero, their energies agreed within 0.13 meV per atom in nine of ten, but about one magnetic run in fifty ended in another state."}, "notes": ["A learned potential took the relaxation's first steps, and DFT finished it. No distortion of lower symmetry was looked for, except any that an order of spins or orbitals brings, so the crystal may be unstable against one.", "The hull is built from a list of measured and predicted phases of these elements, in the same method. Most of those were relaxed by a learned potential and then loosely by DFT, which in a few left the potential's cell as it was.", "In our tests the cohesive energies of 22 transition metals missed by 0.4 eV per atom on average, and a compound carries its elements' errors in proportion.", "The states at the Fermi level are averaged over about 0.1 eV.", "A label such as Y1 counts that element's sites, in the structure's order.", "The formation energy is relative to hcp Y (ferromagnetic in r²SCAN, unlike the real metal; the moments lower that metal by about 40 meV per Y atom), hcp Zn and diamond Si.", "Our list of phases has no other structure of this formula, so none was compared."], "structure": {"cell": {"a": 4.242, "b": 15.665, "c": 8.693}, "sites": [["Y", "4a", 0, 0, 0], ["Y", "4c", 0, 0.1999, 0.25], ["Zn", "4c", 0, 0.4008, 0.25], ["Zn", "8f", 0, 0.1872, 0.6068], ["Zn", "8f", 0, 0.3509, 0.5244], ["Si", "4c", 0, 0.5548, 0.25]], "relaxed_in": "r²SCAN", "before_relaxation": {"source": "a calculated one from the Alexandria database", "space_group": "Cmcm", "cell": {"a": 4.274, "b": 15.77, "c": 8.781}, "sites": [["Y", "4a", 0, 0, 0], ["Y", "4c", 0, 0.1985, 0.25], ["Zn", "4c", 0, 0.4006, 0.25], ["Zn", "8f", 0, 0.188, 0.6063], ["Zn", "8f", 0, 0.352, 0.5255], ["Si", "4c", 0, 0.554, 0.25]]}}, "values": {"formation_energy_eV_per_atom": -0.513, "energy_above_hull_meV_per_atom": 0, "cohesive_energy_eV_per_atom": 3.05, "band_gap_eV": 0.0, "states_at_fermi_level_per_eV_per_atom": 0.37, "unenhanced_sommerfeld_coefficient_mJ_per_K2_per_mol_of_atoms": 0.86, "density_g_per_cm3": 6.13, "volume_Å3_per_atom": 18.05, "magnetic_order": "none", "dimensions_of_bonding": 3, "is_polar": false, "nearest_neighbours_Å": {"Zn–Si": 2.41, "Zn–Zn": 2.48, "Y–Zn": 3.0}, "neighbours": {"Y1": "10 Zn (2 at 3.08, 4 at 3.16 and 4 at 3.41 Å) and 4 Si at 3.16 Å", "Y2": "13 Zn at 3.00 to 3.36 Å and 2 Si at 3.11 Å", "Zn1": "1 Si at 2.41 Å, 6 Zn (2 at 2.51 and 4 at 2.82 Å) and 5 Y (1 at 3.15 and 4 at 3.41 Å)", "Zn2": "6 Zn at 2.48 to 2.82 Å and 4 Y (2 at 3.03, 1 at 3.08 and 1 at 3.11 Å)", "Zn3": "1 Si at 2.46 Å, 4 Zn (2 at 2.48, 1 at 2.51 and 1 at 2.66 Å) and 5 Y (2 at 3.00, 2 at 3.16 and 1 at 3.36 Å)", "Si": "3 Zn (1 at 2.41 and 2 at 2.46 Å) and 6 Y (2 at 3.11 and 4 at 3.16 Å)"}, "shortest_distances_of_other_pairs_Å": {"Y–Y": 3.81}, "lowest_mixture_of_other_formulas": [{"formula": "Y3Zn11", "space_group": "Immm", "share_of_atoms": 0.438, "formation_energy_eV_per_atom": -0.381, "structure_is_from": "the Materials Project"}, {"formula": "YZnSi", "space_group": "P6_3/mmc", "share_of_atoms": 0.375, "formation_energy_eV_per_atom": -0.727, "structure_is_by_analogy": true}, {"formula": "YZn5", "space_group": "P6/mmm", "share_of_atoms": 0.188, "formation_energy_eV_per_atom": -0.345, "structure_is_from": "the Materials Project"}], "energy_above_that_mixture_meV_per_atom": -9}, "notes_on_the_results": {"notes": ["The relaxed crystal is itself among the listed phases, one from Alexandria.", "No lower state came from starting with parallel or opposed spins."]}, "run_times": {"relaxation_and_ground_state": ["The learned potential PET-MAD, first guess at the structure, which DFT may not use (16 atoms): 11 s on 4 vCPUs (Intel Xeon).", "r²SCAN single point, 3 runs (16 atoms): from 15 s (144 k-points, light settings) to 25 s (40 k-points, spin-polarised) on 4 vCPUs (AMD EPYC), summing to 57 s.", "r²SCAN single point, 9 runs: from 9 s (16 atoms, 108 k-points, spin-polarised, light settings) to 27 s (32 atoms, 72 k-points, spin-polarised, light settings) on 16 vCPUs (AMD EPYC), summing to 2.0 min.", "r²SCAN relaxation (16 atoms, 144 k-points, 5 steps): 17 s on 16 vCPUs (AMD EPYC).", "r²SCAN single point with band energies (16 atoms, 162 k-points, bands at 168 k-points): 15 s on 16 vCPUs (AMD EPYC).", "Together these used 45 vCPU-minutes."]}}